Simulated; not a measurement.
{"formula": "Ti6AlSn", "space_group": "P-6m2", "property": "optical response and colour of a metal", "method": {"name": "r²SCAN", "program": "dft", "known_error": "In our tests on 21 metals, its reflectance near 633 nm missed the measured one by 4 percentage points in the median, but by 19 to 28 in copper, TiN and AuAl₂, and in an earlier test by 38 in VN."}, "notes": ["The spectrum is that of independent particles, without local fields or spin–orbit coupling. The free electrons' damping isn't calculated, but taken as 0.1 eV. The transitions between bands are smeared by 0.1 eV, and their lifetimes, which would smooth peaks and dips, are left out.", "A reflectance is a flat surface's at normal incidence, and the colour is that of its mirror reflection in daylight. They and ε are means over polarisations. The film is free-standing and has that mean ε, and the sunlight is AM1.5G. The sphere is far smaller than the wavelength, and a value for a range is a mean over photon energy. The dip is the lowest clear local minimum from 390 to 750 nm, and its place is only rough.", "The lowest plasmon is taken as the first energy at which ε₁ rises through zero with an ε₂ under 2, or under 5 if that zero is sharp. The strongest peak of energy loss can lie far higher. Over 8 eV ε₁ often grazes zero, so the plasmon can be many eV wide, and another zero could have counted. Its energy hasn't been tested against measurement."], "values": {"unscreened_plasma_energy_of_free_electrons_eV": 2.4, "least_unscreened_plasma_energy_over_polarisations_eV": 2.08, "polarisation_of_plasmon_and_onset": "along c", "lowest_plasmon_eV": 16.96, "interband_onset_eV": null, "reflectance_percent": {"450 nm": 51, "550 nm": 55, "633 nm": 56, "650 nm": 55}, "permittivity_at_633_nm": {"ε1": 2.4, "ε2": 26}, "dip_in_reflectance": {"wavelength_nm": 410, "reflectance_percent": 48}, "interband_ε2": {"0.5 eV": 85, "0.75 eV": 53, "1 eV": 43, "1.25 eV": 30, "1.5 eV": 23, "2 eV": 26, "3 eV": 14, "5 eV": 7.6}, "colour_CIELAB": {"L*": 79, "a*": 0, "b*": 4, "C*": 4}, "sunlight_absorbed_by_an_opaque_piece_percent": 42, "daylight_through_a_10_nm_film_percent": 21, "width_of_hyperbolic_range_eV": 0.0, "absorption_of_a_small_sphere_in_water_um2_per_um3": {"400 to 700 nm": 15, "700 to 1350 nm": 5.2}, "mean_interband_ε2_from_800_to_2500_nm": 44}, "structure": {"cell": {"a": 5.824, "c": 4.697}, "sites": [["Ti", "3j", 0.5003, 0.4997, 0], ["Ti", "3k", 0.8358, 0.1642, 0.5], ["Al", "1a", 0, 0, 0], ["Sn", "1d", "1/3", "2/3", 0.5]], "relaxed_in": "r²SCAN", "starting_structure": "a calculated one from the Open Quantum Materials Database"}, "ground_state": {"method": "r²SCAN", "program": "dft", "energy_above_hull_meV_per_atom": 21, "magnetic_order": "none"}, "notes_on_the_results": {"notes": ["The free electrons' plasma energy is 2.40 eV (2.1 across c and 2.9 along c). The plasmon is given for light polarised along c, where the crystal conducts best. That polarisation's ε₁ first rises through zero at 0.74 eV, but with an ε₂ of 49 that is too damped to count as a plasmon. The lowest zero that is sharp, or has little loss, is the plasmon at 16.96 eV.", "Up to 8 eV, the mean ε₂ of the transitions between bands has a local peak of 8.7 at 6.6 eV. For light polarised along c, the ε₂ of the transitions between bands is already over 1 at 0.3 eV, the lowest energy that is looked at, so no onset is given. A clear window, in which it stays under 1 just above the plasmon, is looked for only where the plasmon lies under 5 eV.", "At 633 nm, depending on the polarisation, it reflects 56% across c and 58% along c, a contrast of 2 points.", "The absorption of a small sphere of it in water has no strong, clear peak between 0.5 and 5 eV, but rises to 60 μm² per μm³ by 5 eV. The sphere's plasmon needs ε₁ near −3.5 and a small ε₂.", "From 3.83 eV to 4.30 eV, ε₁ is negative for one polarisation and positive for another, and that is the widest of several such stretches. But to count as hyperbolic it has to be larger in size than ε₂ in both, and no such range is 0.05 eV wide. Within that stretch it comes nearest at 4.00 eV, where ε is −2.6 + 9.7i across c and 0.95 + 9.0i along c."]}, "run_times": {"this_property": ["r²SCAN single point with independent-particle optics (8 atoms, 576 k-points, 118 bands, k·p interpolation between the k-points): 60 s on 4 vCPUs (AMD EPYC)."]}}